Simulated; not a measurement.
{"material": "AlN with Gd on 33.3% of the cation sites, stress-free", "wanted": "its permittivity, stiffness and piezoelectric constants", "series": ["AlN with 16 X on cation sites, in a cell of 48 formula units, stress-free: the element X changes", "AlN with n Gd on cation sites, in a cell of 48 formula units, stress-free: the number n changes"], "method": "Plane-wave PAW DFT in our DFT code, at 0 K, in a neutral periodic cell of 48 formula units, Al32Gd16N48, with a smooth cutoff centred at 570 eV (510 in HSE06). Structures were searched with the learned potential PET-MAD, and relaxed on the forces of r²SCAN+rVV10. The cations are in one fixed quasi-random arrangement. The cell's a and c are relaxed, and it keeps its hexagonal shape. The 4f shell of Gd is held in the core. Values in r²SCAN, PBEsol, LDA and HSE06 are each relaxed again in that functional, on its own lattice. Gaps are between the last filled and the first empty level on four k-points that include Γ, after a search for lower electronic states. Optical permittivities and Born charges are by perturbation theory, on k-points that our DFT code refines. The ions' harmonic response, the stiffness and the Berry phases are by finite differences on the k-point (¼, ¼, ¼), and in HSE06 on those four points.", "definitions": "Permittivities are relative and at fixed strain, stiffnesses are at fixed field, and piezoelectric constants are the proper ones. All are those of one domain, with no part from moving walls, hopping defects or a change of phase. Axis 3 is c, from a cation to the anion that it bonds along c, and the tensors are averaged about it. d33f = e33/C33 and e31f = e31 − e33·C13/C33 are a clamped film's, kt² = e33²/(e33² + ε₀·ε33·C33), and the sound speed is the longitudinal one at open circuit. The effective polar frequency is that at which one vibration with all the Born charges' strength would give the ions' part of the permittivity. The shifts are means along axis 3, for a field or a strain along it, and linearity is tested only there. Coordinations are Hoppe's effective ones.", "known_errors": ["Mean errors of r²SCAN+rVV10 against measurements at room temperature, with marks that were set beforehand: undoped wurtzites' stiffness, 5% on 15 values (mark 10%); undoped wurtzites' piezoelectric constants, 17% on 6 values (mark 20%); undoped wurtzites' static permittivity, 8% on 5 values (mark 15%); AlScN's stiffness, 5% on 14 values (mark 10%) and 8% on 6 changes with doping (mark 50%); AlScN's piezoelectric constants e, 10% on 11 values (mark 20%) and 22% on 2 changes with doping (mark 50%); AlScN's piezoelectric constants d, 13% on 7 values (mark 30%); d33 in wurtzite alloys other than AlScN, 57% on 4 values (mark 30%), which misses; their gain in d33, 37% on 6 changes with doping (mark 50%); AlN alloys' coupling, 36% on 7 values (mark 30%) and 65% on 2 changes with doping (mark 50%), which misses; AlN alloys' sound speed, 6% on 5 values (mark 7%) and 20% on 3 changes with doping (mark 50%); AlN alloys' static permittivity, 19% on 8 values (mark 20%); wurtzites' optical permittivity, 12% on 11 values (mark 10%) and 37% on 5 changes with doping (mark 50%), which misses.", "For AlN and its alloys alone, the sizes were off by these amounts: static permittivity −35 to +15% (9 values); constants e −13 to +24% (14 values); constants d −22 to +28% (9 values); coupling −4 to +94% (7 values); stiffness −16 to +14% (19 values); optical permittivity −6 to −3% (3 values).", "Most alloys' measured values are films' or resonators', and laboratories differ by up to about half, so that error may not all be the method's. Strained films, GaN's piezoelectric constants and hosts other than AlN, GaN and ZnO weren't checked against measurements.", "Against denser k-meshes, in three alloys, the semilocal permittivities, stiffnesses and e33 moved by 0.2% at most, and the shears' e by under 2%.", "In 8 polar cells VASP, along our DFT code's patterns of shifts, differed on average by 12.6% in the ions' part of ε33, 1.2% in e33 and 0.3% in C33.", "In 12 nitride alloys, the standard deviation between two or three quasi-random arrangements was 0 to 8% in e33, 1 to 12% in d33f and 0 to 5% in ε33."], "phases": {"wurtzite": {"static_permittivity_33": {"r²SCAN+rVV10": 13.77, "r²SCAN": 13.88, "PBEsol": 14.49, "LDA": 14.16, "HSE06": 13.84}, "static_permittivity_11": {"r²SCAN+rVV10": 10.85, "r²SCAN": 10.87, "PBEsol": 11.36, "LDA": 11.2, "HSE06": 10.58}, "optical_permittivity_33": {"r²SCAN+rVV10": 5.48, "r²SCAN": 5.44, "PBEsol": 6.01, "LDA": 5.95, "HSE06": 5.2}, "optical_permittivity_11": {"r²SCAN+rVV10": 5.44, "r²SCAN": 5.4, "PBEsol": 5.95, "LDA": 5.91, "HSE06": 5.14}, "e33_C_per_m2": {"r²SCAN+rVV10": 1.81, "r²SCAN": 1.75, "PBEsol": 1.93, "LDA": 2.01, "HSE06": 1.82}, "e31_C_per_m2": {"r²SCAN+rVV10": -0.78, "r²SCAN": -0.75, "PBEsol": -0.77, "LDA": -0.81, "HSE06": -0.78}, "e15_C_per_m2": {"r²SCAN+rVV10": -0.47, "r²SCAN": -0.44, "PBEsol": -0.45, "LDA": -0.47, "HSE06": -0.43}, "d33_pm_per_V": {"r²SCAN+rVV10": 14.3, "r²SCAN": 13.5, "PBEsol": 17.0, "LDA": 17.1, "HSE06": 14.4}, "d31_pm_per_V": {"r²SCAN+rVV10": -6.7, "r²SCAN": -6.3, "PBEsol": -7.7, "LDA": -7.8, "HSE06": -6.7}, "d15_pm_per_V": {"r²SCAN+rVV10": -6.9, "r²SCAN": -6.4, "PBEsol": -6.9, "LDA": -7.1, "HSE06": -6.2}, "d33f_pm_per_V": {"r²SCAN+rVV10": 7.61, "r²SCAN": 7.37, "PBEsol": 8.79, "LDA": 8.71, "HSE06": 7.73}, "e31f_C_per_m2": {"r²SCAN+rVV10": -1.69, "r²SCAN": -1.61, "PBEsol": -1.8, "LDA": -1.89, "HSE06": -1.69}, "thickness_coupling_kt2_percent": {"r²SCAN+rVV10": 10.2, "r²SCAN": 9.5, "PBEsol": 11.7, "LDA": 12.2, "HSE06": 10.3}, "C33_GPa": {"r²SCAN+rVV10": 238, "r²SCAN": 237, "PBEsol": 220, "LDA": 230, "HSE06": 235}, "C11_GPa": {"r²SCAN+rVV10": 245, "r²SCAN": 245, "PBEsol": 234, "LDA": 244, "HSE06": 246}, "C12_GPa": {"r²SCAN+rVV10": 127, "r²SCAN": 124, "PBEsol": 124, "LDA": 132, "HSE06": 125}, "C13_GPa": {"r²SCAN+rVV10": 119, "r²SCAN": 116, "PBEsol": 117, "LDA": 124, "HSE06": 117}, "C44_GPa": {"r²SCAN+rVV10": 67, "r²SCAN": 68, "PBEsol": 65, "LDA": 66, "HSE06": 70}, "sound_speed_along_c_km_per_s": {"r²SCAN+rVV10": 6.94, "r²SCAN": 6.92, "PBEsol": 6.72, "LDA": 6.82, "HSE06": 6.91}, "gap_eV": {"r²SCAN+rVV10": 2.95, "r²SCAN": 2.98, "PBEsol": 2.5, "LDA": 2.52, "HSE06": 3.69}, "lattice_constants_A": {"r²SCAN+rVV10": [3.35, 5.236], "r²SCAN": [3.356, 5.248], "PBEsol": [3.354, 5.221], "LDA": [3.327, 5.176], "HSE06": [3.357, 5.233]}, "what_explains_them_in_r²SCAN+rVV10": {"c_over_a": 1.563, "mean_u": 0.3894, "least_and_most_buckling_of_a_column_A": [0.26, 0.78], "volume_per_cation_site_A3": 25.44, "density_g_per_cm3": 5.51, "by_element": {"Al": {"coordination": 3.9, "bond_A": 1.924, "bader_charge_e": 2.48, "born_charge_11_33_e": [2.64, 2.74], "shift_against_N_pm_per_MV_per_cm": 0.31, "shift_against_N_pm_per_percent_of_strain": 0.81}, "Gd": {"coordination": 4.0, "bond_A": 2.259, "bader_charge_e": 1.85, "born_charge_11_33_e": [3.21, 3.37], "shift_against_N_pm_per_MV_per_cm": 0.51, "shift_against_N_pm_per_percent_of_strain": 2.13}, "N": {"coordination": 3.3, "bond_A": 1.966, "bader_charge_e": -2.27, "born_charge_11_33_e": [-2.83, -2.95]}}, "largest_shear_stress_that_the_held_shape_leaves_GPa": 1.3, "effective_polar_frequency_11_33_per_cm": [525, 442], "ions'_part_of_the_permittivity_33": {"linear": 8.29, "between fields of ±1 MV/cm": 8.27}, "with_the_ions_clamped": {"e33_C_per_m2": -0.6, "C33_GPa": 358}, "ions'_part_of_e33_C_per_m2": {"linear": 2.41, "between strains of ±0.5%": 2.41}}}}, "changes": {"from": "AlN, stress-free", "the wurtzite phase's static permittivity along c": {"r²SCAN+rVV10": 4.62, "r²SCAN": 4.71, "PBEsol": 4.7, "LDA": 4.63, "HSE06": 4.69, "methods_agree_on_the_sign": "yes"}, "the wurtzite phase's e33, in C/m²": {"r²SCAN+rVV10": 0.3, "r²SCAN": 0.29, "PBEsol": 0.34, "LDA": 0.37, "HSE06": 0.29, "methods_agree_on_the_sign": "yes"}, "the wurtzite phase's d33 with its plane clamped, in pm/V": {"r²SCAN+rVV10": 3.69, "r²SCAN": 3.56, "PBEsol": 4.31, "LDA": 4.28, "HSE06": 3.71, "methods_agree_on_the_sign": "yes"}, "the wurtzite phase's thickness coupling kt², in %": {"r²SCAN+rVV10": 3.4, "r²SCAN": 3.1, "PBEsol": 4.1, "LDA": 4.3, "HSE06": 3.2, "methods_agree_on_the_sign": "yes"}, "the wurtzite phase's C33, in GPa": {"r²SCAN+rVV10": -146, "r²SCAN": -147, "PBEsol": -134, "LDA": -141, "HSE06": -146, "methods_agree_on_the_sign": "yes"}}, "r²SCAN+rVV10_structure_of_the_wurtzite_phase": {"cell_A": [[10.049, 0.0, 0.0], [0.0, 11.604, 0.0], [0.0, 0.0, 10.472]], "fractional_positions": {"Al": "0.9992 0.0179 0.9959; 0.1670 0.2410 0.9996; 0.9961 0.1556 0.2460; 0.9921 0.0143 0.5036; 0.1428 0.2576 0.5018; 0.9911 0.1720 0.7495; 0.1577 0.4115 0.7508; 0.9894 0.6771 0.2683; 0.1533 0.9317 0.2636; 0.9844 0.4956 0.5172; 0.9879 0.6707 0.7434; 0.1542 0.9221 0.7530; 0.3306 0.1690 0.2667; 0.5107 0.4042 0.2626; 0.5180 0.2486 0.4867; 0.3379 0.4930 0.0106; 0.5032 0.7427 0.9943; 0.5209 0.9220 0.2636; 0.5228 0.7508 0.5081; 0.5140 0.9061 0.7404; 0.8298 0.2438 0.9875; 0.6767 0.1560 0.2659; 0.6829 0.9954 0.5020; 0.8331 0.2480 0.5085; 0.6768 0.1599 0.7359; 0.8285 0.4111 0.7432; 0.6521 0.4960 0.9930; 0.8437 0.9231 0.2648; 0.6824 0.5021 0.5106; 0.8286 0.7509 0.5114; 0.6753 0.6678 0.7444; 0.8433 0.9251 0.7400", "Gd": "0.1537 0.4070 0.2367; 0.9877 0.4913 0.9752; 0.1426 0.7593 0.0094; 0.1536 0.7608 0.4939; 0.3393 0.9907 0.0090; 0.5095 0.2564 0.0167; 0.3461 0.0030 0.4842; 0.3256 0.1623 0.7341; 0.5103 0.4115 0.7391; 0.3439 0.6766 0.2371; 0.3319 0.4896 0.4857; 0.3362 0.6746 0.7553; 0.6726 0.9999 0.9969; 0.8291 0.4067 0.2541; 0.8181 0.7606 0.9896; 0.6732 0.6673 0.2507", "N": "0.9979 0.0016 0.1868; 0.1645 0.2170 0.1836; 0.9887 0.1712 0.4351; 0.1272 0.4124 0.4489; 0.0010 0.0127 0.6864; 0.1338 0.2604 0.6841; 0.9994 0.1776 0.9362; 0.1874 0.4013 0.9497; 0.9871 0.5333 0.1865; 0.1464 0.7684 0.2366; 0.9696 0.6520 0.4515; 0.1418 0.9461 0.4381; 0.9946 0.4991 0.7086; 0.1397 0.7628 0.7136; 0.9840 0.6677 0.9178; 0.1466 0.9393 0.9328; 0.3423 0.0014 0.2388; 0.5071 0.2379 0.2356; 0.3242 0.2030 0.4497; 0.5376 0.4098 0.4455; 0.3342 0.9668 0.7034; 0.5234 0.2287 0.6673; 0.3259 0.1714 0.9468; 0.4911 0.4322 0.9468; 0.3538 0.4781 0.2044; 0.5161 0.7847 0.1687; 0.3594 0.6830 0.4584; 0.5398 0.9027 0.4411; 0.3093 0.4891 0.6963; 0.5306 0.7532 0.6841; 0.3375 0.6576 0.9849; 0.5091 0.8870 0.9164; 0.6787 0.0010 0.2181; 0.8322 0.2228 0.1750; 0.6802 0.1598 0.4470; 0.8316 0.4104 0.4712; 0.6755 0.9972 0.6882; 0.8329 0.2477 0.6899; 0.6797 0.1725 0.9152; 0.7958 0.3998 0.9296; 0.6465 0.4831 0.1747; 0.8531 0.7710 0.2056; 0.6753 0.6627 0.4626; 0.8438 0.9168 0.4519; 0.6928 0.5134 0.6879; 0.8329 0.7582 0.6966; 0.6436 0.6496 0.9296; 0.8594 0.9381 0.9187"}}, "run_times": ["one phase's search with PET-MAD, and its r²SCAN+rVV10 relaxations in our DFT code (96 atoms): 196 s on 4 vCPUs (AMD EPYC).", "one phase's search with PET-MAD, and its r²SCAN+rVV10 relaxations in our DFT code (96 atoms): 197 s on 8 vCPUs (AMD EPYC).", "r²SCAN+rVV10 relaxations and responses to fields and strains, for 1 phase, in our DFT code (96 atoms): 1,019 s on 8 vCPUs (AMD EPYC).", "the phases relaxed again in r²SCAN, in our DFT code, with steps from PET-MAD (96 atoms): 48 s on 4 vCPUs (AMD EPYC).", "r²SCAN relaxations and responses to fields and strains, for 1 phase, in our DFT code (96 atoms): 669 s on 8 vCPUs (AMD EPYC).", "the phases relaxed again in PBEsol, in our DFT code, with steps from PET-MAD (96 atoms): 50 s on 4 vCPUs (AMD EPYC).", "PBEsol relaxations and responses to fields and strains, for 1 phase, in our DFT code (96 atoms): 569 s on 8 vCPUs (AMD EPYC).", "the phases relaxed again in LDA, in our DFT code, with steps from PET-MAD (96 atoms): 57 s on 4 vCPUs (AMD EPYC).", "LDA relaxations and responses to fields and strains, for 1 phase, in our DFT code (96 atoms): 440 s on 8 vCPUs (AMD EPYC).", "HSE06 relaxations and responses to fields and strains, for 1 phase, in our DFT code (96 atoms): 149 s on one H200."]}